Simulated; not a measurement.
{"formula": "Zn3(BO3)(PO4)", "space_group": "Cm", "property": "surface energy and band edges", "of": {"face": "(1 1 0)", "terminations": ["Zn, with O at 0.43 Å beneath it as cut", "O, with Zn at 0.11 Å beneath it as cut"]}, "method": {"name": "r²SCAN on a slab", "program": "dft"}, "notes": ["The cut breaks 16.1 Zn–O (1.98 to 2.13 Å) bonds per nm², for the two new faces together.", "The slab's two sides differ, so its energy and stress are their means, and any pair of numbers is in the order of the terminations.", "The slab is bare and stoichiometric. A learned potential (PET-OMat) chose its cut.", "The remaining notes are on the crystal's structure and ground state.", "The gap in r²SCAN is typically 20 to 30% too narrow, by our tests."], "caution": "Some of these results are doubtful; see the notes after them.", "values": {"mean_surface_energy_J_per_m2": null, "ionisation_energy_eV": null, "electron_affinity_eV": null}, "structure": {"cell": {"a": 9.727, "b": 12.738, "c": 4.891, "beta": 119.86}, "sites": [["Zn", "4b", 0, 0.1089, 0], ["Zn", "4b", 0.02, 0.363, 0.9976], ["Zn", "4b", 0.1911, 0.2493, 0.6926], ["B", "4b", 0.3603, 0.287, 0.3623], ["P", "2a", 0.1953, 0, 0.6937], ["P", "2a", 0.6498, 0, 0.6013], ["O", "2a", 0.0482, 0, 0.3604], ["O", "2a", 0.1471, 0, 0.95], ["O", "2a", 0.5678, 0, 0.2373], ["O", "2a", 0.8303, 0, 0.7387], ["O", "4b", 0.0996, 0.4003, 0.7034], ["O", "4b", 0.2087, 0.2825, 0.3156], ["O", "4b", 0.2918, 0.1005, 0.7286], ["O", "4b", 0.3864, 0.2798, 0.1091], ["O", "4b", 0.4886, 0.294, 0.6638]], "relaxed_in": "r²SCAN", "starting_structure": "a measured one from the Crystallography Open Database", "slab": {"atoms": 72, "thickness_A": 21.1, "surface_cell": {"a": 4.89, "b": 8.01, "gamma": 72.4}}}, "ground_state": {"method": "r²SCAN", "program": "dft", "energy_above_hull_meV_per_atom": 5, "magnetic_order": "none"}, "notes_on_the_results": {"notes": ["As cut, the slab has an electric field inside, from a polar cut or from charge that passes between its sides, and it wasn't relaxed. Another termination of this face needn't have one. Such a field tilts a slab's levels, and makes its energy depend on its thickness. So its figures are unreliable, and none is given as a value."], "on_the_method": {"known_error": "None applies, since it gives no value."}}, "run_times": {"this_property": ["The learned potential PET-OMat, first guess at the structure, which DFT may not use (24 atoms): 12 s on 4 vCPUs (AMD EPYC).", "The learned potential PET-OMat, screening and relaxations of candidate slabs, 4 runs (at most 128 atoms): from 2.4 min (1 face) to 10 min (15 faces) on 16 vCPUs, summing to 21 min.", "r²SCAN relaxation in a fixed cell, 5 runs (cell with vacuum): from 23 s (48 atoms, 8 k-points, 6 steps) to 4.1 min (120 atoms, 25 k-points, 3 steps) on 16 vCPUs (AMD EPYC), summing to 9.3 min.", "r²SCAN single point, 17 runs: from 20 s (24 atoms, 128 k-points) to 8.3 min (120 atoms, 49 k-points, cell with vacuum) on 16 vCPUs (AMD EPYC), summing to 47 min.", "r²SCAN single point, 5 runs: from 30 s (24 atoms, 54 k-points) to 44 s (24 atoms, 70 k-points) on 4 vCPUs (AMD EPYC), summing to 3.0 min.", "r²SCAN single point with band energies, 2 runs (cell with vacuum): 89 s (72 atoms, 15 k-points, bands at 29 k-points) and 9.4 min (120 atoms, 49 k-points, bands at 20 k-points) on 16 vCPUs (AMD EPYC).", "r²SCAN single point with band energies, 2 runs (24 atoms, bands at 1 k-point): 15 s (24 k-points) and 20 s (45 k-points) on 4 vCPUs (AMD EPYC).", "HSE06 single point with band energies (24 atoms, 24 k-points, bands at 3 k-points): 32 s on 16 vCPUs (AMD EPYC).", "HSE06 single point, 2 runs (cell with vacuum): 6.5 min (48 atoms, 6 k-points) and 34 min (72 atoms, 9 k-points) on 16 vCPUs (AMD EPYC).", "Together these used 35 vCPU-hours.", "These runs were for 5 cuts of its faces together."]}}